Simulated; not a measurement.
{"material": "amorphous SiO₂/largely crystalline HfO₂ with an oxide layer of 50% Dy and 50% La", "family": "dipole layers between amorphous silica and largely crystalline hafnia", "design": {"dopant": "La", "codopant": "Dy", "share": 50}, "added_cations_1e14_per_cm2": {"Dy": 3.63, "La": 3.63}, "method": "Learned potentials made this structure. NEP89 quenched the two films, and PET-MAD relaxed them, and then, with every mass set to 25 u, melted the middle of the stack at 5000 K, held it at 3200 K for 4.5 ps, cooled it to 1400 K in 9 ps and then to 100 K, and relaxed it. r²SCAN in our DFT code at 500 eV (PAW, Γ point, dipole correction) then relaxed it for up to 12 steps, towards 0.12 eV/Å. Atoms tagged 0 stayed where the potentials put them, and those tagged 2 moved as one body. The undoped stacks' and crystalline oxides' values were calculated beforehand in our DFT code, with the same PAW files. A threshold shift is the vacuum step of a blank, which is the same stack with a layer of HfO₂, less this stack's. The learned potential is poor for open 4f shells, so it melted Y in place of Dy, and only the DFT relaxation tells the two apart. There Dy is trivalent, with its 4f electrons held in the core, so their levels are left out of the gap.", "check_against_measurements": "This method missed its check: for six elements, differences between mean shifts were 0.32 V off, where 0.25 was allowed and predicting no change gives 0.44. That supports a large change's direction, and not its size. The other quantities are unchecked. Measured with Dy alone, in other stacks: about −0.25 V from a 1 nm cap, of which an unknown share reached the interface (Van Elshocht et al., Journal of Vacuum Science and Technology B 27, 209, 2009).", "limits": "There is no silicon channel, gate metal or fixed charge, and the layer was put at the interface by hand. The potentials have no explicit long-range electrostatics. PET-MAD's energies favour large dipoles more than r²SCAN's do, so it probably exaggerates differences between layers. The slab's free faces can set its gap. The melt's height is fixed by an assumed volume for each oxide, which the added thickness mostly repeats.", "note": "This is one small glass. Its step scatters from glass to glass by 0.6 to 1.2 V, depending on the layer, so only the mean of many is a prediction. A state's shares are as our DFT code divides it among the atoms, and another division would give other shares.", "caution": "Some of these results are doubtful; see the notes after them.", "zero_of_the_shifts": "The blank only adds HfO₂ to HfO₂, which should shift nothing, yet its vacuum step lies 0.26 ± 0.05 V from that of the stack with no layer, for an unknown cause. So the zero of these shifts is unsure by about that much, and those from the blank were mostly more negative than the measured ones.", "threshold_shift_of_all_cells_V": {"mean": -0.479, "standard_error": 0.073, "cells": 128, "mean_from_the_stack_with_no_layer": -0.215}, "r2SCAN": {"vacuum_step_hafnia_less_silica_eV": 0.129, "slab_gap_eV": 3.341, "highest_filled_state_shares": {"O": 0.96, "Si": 0.0, "Hf": 0.04, "La": 0.0, "Dy": 0.0}, "lowest_empty_state_shares": {"O": 0.53, "Si": 0.05, "Hf": 0.2, "La": 0.15, "Dy": 0.07}, "threshold_shift_V": -1.127, "largest_force_left_eV_per_angstrom": 0.104, "dopants": {"Dy": {"effective_coordination_number": 5.17, "oxygen_bond_angstrom": 2.242, "share_of_its_oxygens_on_Si": 0.71, "share_of_its_oxygens_on_Hf": 0.47}, "La": {"effective_coordination_number": 5.45, "oxygen_bond_angstrom": 2.443, "share_of_its_oxygens_on_Si": 0.35, "share_of_its_oxygens_on_Hf": 0.8}}, "Si_O_Si_bridges": 39, "oxygens_on_one_Si": 18, "O_O_bonds": 0}, "structure_from_the_learned_potentials": {"cell_angstrom": [10.5, 10.5, 30.0], "elements": "O O Si Si Si Si O Si O O O Si O O O O O O O O Si Si Si Si O O O O O O O Si O O O O O O Si O Si O O O Si Si Si Si O O Si Si Si O O O Si O O O O O O Si Si Si O O O O O O Hf O O O Hf O Hf O O Hf Hf O Hf O O O O Hf O Hf Hf O O O O O O O O O O O O O O O O Hf O O Hf Hf O Hf O O O O Hf Hf Hf O Hf Hf Hf Hf O O O O O O Hf O O O O Hf Hf O O Hf La O Dy La O Dy O O Dy O O O O Dy La La O O O O", "tags": "01000011111001110101001001000010001001101101101111101111101100010011000011211122222122212221112211222121211111121222211212121221121122211211212111111111111111111111", "positions_angstrom": [[1.488, 1.186, 7.242], [3.678, 1.09, 10.66], [5.208, 3.607, 6.586], [2.001, 6.512, 8.807], [0.108, 1.765, 7.936], [2.524, 10.424, 7.016], [8.538, 2.832, 11.43], [10.091, 8.803, 16.985], [10.469, 4.269, 11.886], [2.147, 2.798, 12.085], [9.998, 0.409, 13.218], [10.142, 4.735, 8.236], [2.964, 9.984, 8.535], [9.178, 7.481, 16.693], [7.304, 8.711, 11.115], [0.09, 3.806, 15.023], [0.076, 7.246, 5.442], [2.318, 10.4, 18.411], [6.92, 10.474, 6.454], [8.028, 5.455, 11.802], [5.449, 0.636, 6.788], [6.545, 5.991, 6.727], [7.374, 5.782, 13.256], [3.738, 6.014, 6.451], [5.057, 3.62, 8.202], [7.408, 0.865, 10.192], [7.717, 6.801, 5.972], [5.443, 2.107, 6.109], [2.614, 6.814, 5.618], [1.752, 9.341, 6.084], [3.247, 5.774, 12.657], [5.653, 4.68, 9.265], [9.348, 0.839, 7.427], [1.266, 7.563, 7.81], [5.912, 9.682, 13.094], [9.539, 5.99, 7.416], [3.376, 6.123, 8.036], [6.662, 7.266, 13.217], [9.056, 4.406, 11.137], [9.103, 8.836, 6.557], [6.014, 8.417, 12.142], [0.245, 1.667, 9.522], [10.342, 3.314, 7.456], [1.425, 1.012, 14.918], [7.059, 2.31, 10.853], [9.23, 7.217, 6.371], [3.103, 1.483, 12.178], [8.888, 9.417, 19.539], [4.666, 5.31, 10.379], [9.183, 4.579, 9.545], [0.99, 10.496, 13.727], [4.172, 0.146, 9.413], [3.764, 6.375, 11.234], [6.664, 3.633, 10.012], [3.241, 7.697, 15.377], [1.161, 8.909, 14.039], [1.643, 7.791, 15.111], [7.96, 9.428, 8.651], [1.922, 0.315, 12.39], [5.303, 9.601, 10.106], [6.523, 4.466, 6.16], [3.907, 4.44, 6.023], [3.986, 0.092, 6.268], [6.969, 9.806, 9.924], [1.427, 7.761, 6.194], [8.323, 10.082, 7.225], [6.065, 2.07, 12.035], [2.488, 6.88, 10.315], [5.176, 6.732, 6.26], [1.083, 5.178, 8.847], [6.45, 5.825, 8.378], [5.37, 0.556, 8.408], [7.271, 1.179, 20.135], [3.067, 5.234, 20.408], [7.546, 4.233, 22.735], [8.499, 5.894, 14.379], [3.086, 2.016, 15.696], [9.81, 2.138, 18.693], [7.547, 8.014, 24.114], [0.552, 6.767, 22.533], [4.047, 4.239, 22.745], [5.797, 5.35, 23.019], [4.045, 8.017, 24.12], [8.623, 7.884, 19.937], [5.797, 0.106, 23.027], [0.547, 4.238, 22.745], [9.296, 1.468, 24.507], [3.916, 1.665, 13.58], [2.296, 1.473, 24.514], [4.046, 2.769, 24.138], [5.797, 1.47, 24.505], [3.272, 9.073, 17.343], [7.538, 6.301, 20.477], [7.62, 5.165, 18.738], [2.297, 9.165, 24.551], [2.297, 3.918, 24.558], [3.95, 0.184, 16.121], [2.057, 0.483, 20.877], [9.293, 3.913, 24.556], [0.55, 9.492, 22.735], [4.039, 1.52, 22.552], [6.039, 7.478, 19.642], [2.295, 6.723, 24.498], [3.486, 2.123, 19.623], [7.545, 1.515, 22.549], [9.617, 10.0, 16.018], [10.169, 9.345, 18.514], [6.341, 2.874, 20.537], [9.21, 5.124, 20.814], [6.432, 3.958, 17.535], [8.428, 3.911, 16.648], [4.035, 6.768, 22.534], [9.688, 5.365, 15.888], [0.549, 8.015, 24.119], [5.799, 9.161, 24.546], [2.297, 0.111, 23.032], [7.547, 9.488, 22.728], [3.316, 8.616, 20.397], [0.136, 5.259, 17.742], [4.045, 9.492, 22.735], [3.844, 10.449, 20.103], [0.546, 2.768, 24.139], [4.533, 3.587, 20.53], [9.298, 6.718, 24.487], [1.45, 1.656, 19.315], [9.297, 5.349, 23.019], [2.296, 5.355, 23.023], [4.196, 6.919, 20.243], [5.756, 0.157, 20.85], [5.8, 3.915, 24.557], [1.101, 3.643, 19.664], [4.798, 4.281, 18.631], [5.795, 6.721, 24.485], [0.548, 1.52, 22.552], [7.547, 2.766, 24.135], [6.784, 1.924, 18.162], [9.027, 0.056, 20.712], [9.295, 9.158, 24.544], [4.898, 9.84, 18.303], [9.734, 4.156, 19.128], [9.298, 0.105, 23.028], [5.694, 5.41, 20.978], [7.545, 6.762, 22.531], [5.924, 0.552, 16.86], [6.759, 7.582, 17.521], [3.595, 7.162, 18.174], [0.154, 1.909, 11.549], [9.734, 1.9, 16.25], [1.934, 2.431, 17.291], [4.481, 5.829, 14.697], [1.186, 8.416, 16.604], [0.932, 6.368, 14.86], [5.962, 2.502, 14.038], [6.193, 4.726, 13.652], [7.624, 10.034, 18.692], [7.316, 1.19, 15.246], [5.858, 5.573, 16.394], [1.529, 4.544, 13.453], [2.5, 4.835, 18.088], [7.91, 9.616, 14.259], [4.697, 7.628, 11.634], [6.498, 9.267, 16.066], [3.152, 4.097, 15.074], [5.126, 2.493, 16.189]]}, "structure_after_r2SCAN": {"cell_angstrom": [10.5, 10.5, 30.0], "elements": "O O Si Si Si Si O Si O O O Si O O O O O O O O Si Si Si Si O O O O O O O Si O O O O O O Si O Si O O O Si Si Si Si O O Si Si Si O O O Si O O O O O O Si Si Si O O O O O O Hf O O O Hf O Hf O O Hf Hf O Hf O O O O Hf O Hf Hf O O O O O O O O O O O O O O O O Hf O O Hf Hf O Hf O O O O Hf Hf Hf O Hf Hf Hf Hf O O O O O O Hf O O O O Hf Hf O O Hf La O Dy La O Dy O O Dy O O O O Dy La La O O O O", "tags": "01000011111001110101001001000010001001101101101111101111101100010011000011211122222122212221112211222121211111121222211212121221121122211211212111111111111111111111", "positions_angstrom": [[1.488, 1.186, 7.242], [3.695, 1.127, 10.601], [5.208, 3.607, 6.586], [2.001, 6.512, 8.807], [0.108, 1.765, 7.936], [2.524, 10.424, 7.016], [8.525, 2.832, 11.439], [10.182, 8.675, 16.791], [10.492, 4.244, 11.838], [2.155, 2.75, 12.031], [10.05, 0.293, 13.087], [10.142, 4.735, 8.236], [2.964, 9.984, 8.535], [9.303, 7.33, 16.551], [7.303, 8.708, 11.103], [0.108, 3.678, 14.824], [0.076, 7.246, 5.442], [2.412, 10.235, 18.215], [6.92, 10.474, 6.454], [8.056, 5.481, 11.721], [5.449, 0.636, 6.788], [6.545, 5.991, 6.727], [7.372, 5.774, 13.169], [3.738, 6.014, 6.451], [5.057, 3.62, 8.202], [7.452, 0.871, 10.161], [7.717, 6.801, 5.972], [5.443, 2.107, 6.109], [2.614, 6.814, 5.618], [1.752, 9.341, 6.084], [3.294, 5.745, 12.621], [5.653, 4.68, 9.265], [9.348, 0.839, 7.427], [1.266, 7.563, 7.81], [5.894, 9.674, 13.037], [9.539, 5.99, 7.416], [3.376, 6.123, 8.036], [6.567, 7.204, 13.112], [9.072, 4.395, 11.114], [9.103, 8.836, 6.557], [5.961, 8.415, 12.084], [0.234, 1.669, 9.516], [10.342, 3.314, 7.456], [1.478, 0.867, 14.794], [7.061, 2.312, 10.813], [9.23, 7.217, 6.371], [3.128, 1.452, 12.122], [8.956, 9.27, 19.298], [4.659, 5.298, 10.366], [9.179, 4.555, 9.522], [1.044, 10.371, 13.593], [4.172, 0.146, 9.413], [3.758, 6.373, 11.208], [6.695, 3.644, 9.973], [3.314, 7.6, 15.196], [1.226, 8.774, 13.84], [1.718, 7.677, 14.935], [7.96, 9.428, 8.651], [1.98, 0.252, 12.28], [5.316, 9.621, 10.106], [6.523, 4.466, 6.16], [3.907, 4.44, 6.023], [3.986, 0.092, 6.268], [6.98, 9.817, 9.924], [1.427, 7.761, 6.194], [8.323, 10.082, 7.225], [6.008, 2.051, 11.93], [2.466, 6.874, 10.312], [5.176, 6.732, 6.26], [1.083, 5.178, 8.847], [6.45, 5.825, 8.378], [5.37, 0.556, 8.408], [7.381, 1.056, 19.923], [3.128, 5.05, 20.234], [7.642, 4.079, 22.496], [8.516, 5.995, 14.26], [3.163, 1.844, 15.571], [9.817, 1.99, 18.547], [7.643, 7.86, 23.875], [0.648, 6.613, 22.293], [4.143, 4.084, 22.505], [5.894, 5.195, 22.779], [4.141, 7.862, 23.881], [8.656, 7.722, 19.612], [5.893, -0.049, 22.788], [0.643, 4.083, 22.505], [9.393, 1.314, 24.268], [3.956, 1.63, 13.505], [2.392, 1.318, 24.275], [4.143, 2.614, 23.899], [5.893, 1.316, 24.265], [3.358, 8.894, 17.178], [7.61, 6.132, 20.26], [7.748, 4.925, 18.551], [2.393, 9.011, 24.312], [2.393, 3.763, 24.318], [4.028, 0.027, 15.961], [2.155, 0.284, 20.667], [9.389, 3.759, 24.317], [0.646, 9.337, 22.495], [4.135, 1.365, 22.312], [6.101, 7.285, 19.415], [2.391, 6.568, 24.258], [3.572, 1.919, 19.418], [7.641, 1.361, 22.31], [9.692, 9.849, 15.802], [10.264, 9.246, 18.306], [6.398, 2.726, 20.308], [9.316, 5.026, 20.632], [6.488, 3.805, 17.388], [8.334, 3.768, 16.221], [4.131, 6.613, 22.295], [9.679, 5.213, 15.706], [0.645, 7.861, 23.88], [5.895, 9.007, 24.307], [2.393, -0.043, 22.793], [7.643, 9.334, 22.489], [3.416, 8.446, 20.134], [0.134, 4.993, 17.524], [4.141, 9.338, 22.495], [3.96, 10.28, 19.901], [0.643, 2.614, 23.9], [4.576, 3.401, 20.349], [9.394, 6.564, 24.247], [1.532, 1.452, 19.136], [9.393, 5.194, 22.779], [2.392, 5.201, 22.784], [4.259, 6.728, 20.006], [5.878, 0.01, 20.612], [5.896, 3.76, 24.318], [1.202, 3.45, 19.5], [4.815, 4.102, 18.432], [5.891, 6.566, 24.246], [0.645, 1.366, 22.312], [7.643, 2.612, 23.896], [6.88, 1.776, 17.951], [9.108, -0.133, 20.496], [9.392, 9.004, 24.305], [5.005, 9.652, 18.104], [9.86, 3.977, 19.036], [9.394, -0.049, 22.788], [5.779, 5.236, 20.738], [7.641, 6.607, 22.291], [6.015, 0.374, 16.69], [6.902, 7.446, 17.338], [3.623, 6.944, 17.953], [0.156, 1.894, 11.548], [9.737, 1.772, 16.096], [1.977, 2.259, 17.133], [4.533, 5.718, 14.645], [1.272, 8.319, 16.412], [0.991, 6.257, 14.728], [6.07, 2.43, 13.97], [6.265, 4.65, 13.564], [7.714, 9.92, 18.445], [7.426, 1.056, 15.058], [5.921, 5.461, 16.29], [1.603, 4.464, 13.388], [2.542, 4.661, 17.872], [7.992, 9.486, 14.07], [4.648, 7.67, 11.522], [6.606, 9.119, 15.872], [3.201, 4.008, 15.037], [5.196, 2.331, 16.041]]}, "notes_on_the_results": {"known_limit": "Where our DFT code holds a lanthanide's 4f shell in the core, it uses pslibrary's PAW files with an added f projector. That projector was set by agreement with VASP, so a repeat in VASP isn't wholly independent. "}, "run_times": ["melt and quench of 2 cells with the learned potential PET-MAD, 64 runs (164 atoms): 2,774 to 5,912 s each on 4 vCPUs (AMD EPYC, Intel Xeon).", "r²SCAN relaxation in our DFT code, 128 runs (164 atoms): 111 to 2,070 s each on 16 vCPUs (AMD EPYC, Intel Xeon).", "HSE06 single point in our DFT code, 4 runs (164 atoms): 469 to 1,177 s each on 16 vCPUs (AMD EPYC, Intel Xeon)."]}